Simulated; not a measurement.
{"material": "amorphous Bi₃₆Si₂₆Te₃₈ oxide", "family": "optical oxide films and glasses", "design": {"base": "Te", "second": "Si", "second_percent": 26, "third": "Bi", "third_percent": 36, "fourth": null, "fourth_percent": 0}, "nominal_atomic_percent": {"Bi": 12.77, "O": 64.54, "Si": 9.22, "Te": 13.48}, "method": "One cell of this glass, which learned potentials quenched from the melt and DFT then relaxed. One cell's values scatter about the glass's. Springs kept the hot anions from pairing. So fast a quench leaves more disorder than a real glass has, and the composition may really crystallise or unmix. VASP then calculated the cells in r²SCAN+rVV10 at one k-point, without spin. A cell counts as relaxed if no force is over 0.15 eV/Å. A learned potential proposes how the ions follow a strain or a field, and directions in which it slides are pinned. That can leave one cell's modulus a fifth too high. The moduli are Voigt's averages, an upper bound. Neighbours are counted within 1.32 times the cation's usual distance to its three nearest anions, and their means are over the cations. The mean bond length averages each kind of bond's median. The formation energy is from the elements' crystals and molecules, whose runs had their own cutoff and k-meshes, with no correction. The electrons' responses are plain r²SCAN's. ε∞ and the Born charges are from our DFT code, by perturbation theory on a 3×3×3 mesh, and the ions' part of κ from its r²SCAN+rVV10 forces at one k-point. For the charges and the ions' part, our DFT code first relaxed each cell's atoms and volume again, in r²SCAN+rVV10. ε∞, the other values and any relaxed structure shown are of the cells as VASP had relaxed them. The spectrum is VASP's, of independent electrons on a 2×2×2 mesh, with the empty bands raised by HSE06's shift. Tauc's line is fitted where α is 30,000 to 200,000 per cm, and no gap is given where it ends well below the cells' lowest transitions. The index is at 633 nm, from our DFT code's ε∞, with that spectrum's dispersion.", "check_against_measurements": {"summary": "Against measurements on dense films and bulk glasses of oxides and oxynitrides, this method's mean error, and its root-mean-square error in a change, were: density 1% low and 5% (45 cases); Young's modulus 18% low and 21% (29 cases); index 1% high and 3% (34 cases); dielectric constant κ 3% low and 37% (76 cases); Tauc gap 13% low and 23% (31 cases, and 1 with no value). Over amorphous materials of all sorts, they were 1% high and 2% for 50 bond lengths, and 1% high and 13% for 53 coordination numbers. No formation energy or thermal conductivity was compared. Those cases had ε∞, the Born charges and the forces from VASP, so the index and κ with our DFT code's haven't been compared with measurements.", "properties": {"density": {"bar": "met", "least_change_taken_as_resolved": "12%"}, "Young's modulus": {"bar": "missed, with an error in a change of 21% (23% among films), against a bar of 11% and 64% for predicting no change", "least_change_taken_as_resolved": "26%"}, "refractive index": {"bar": "missed, with an error in a change of 4.1% among films, against a bar of 3.5% and 19% for predicting no change", "least_change_taken_as_resolved": "7%"}, "dielectric constant κ": {"bar": "missed, with an error in a change of 37% (45% among films), against a bar of 15% and 90% for predicting no change", "least_change_taken_as_resolved": "57%"}, "Tauc gap": {"bar": "missed, with an error in a change of 23%, against a bar of 9% and 39% for predicting no change", "least_change_taken_as_resolved": "26%"}, "mean bond length": {"bar": "missed, with an error in a change of 2.7% among films, against a bar of 2% and 22% for predicting no change", "least_change_taken_as_resolved": "4%"}, "mean coordination number": {"bar": "missed, with an error in a change of 13% (15% among films), against a bar of 10% and 69% for predicting no change", "least_change_taken_as_resolved": "17%"}}}, "atoms_in_the_cell": {"Bi": 12, "O": 62, "Si": 9, "Te": 13}, "density_g_per_cm3": 6.046, "youngs_modulus_gpa": null, "mean_coordination": 4.529, "mean_bond_length_angstrom": 2.052, "formation_energy_ev_per_atom": -1.708, "static_dielectric_constant": 18.267, "refractive_index": 2.104, "tauc_gap_ev": 3.897, "bulk_modulus_gpa": null, "shear_modulus_gpa": null, "electronic_dielectric_constant": 4.207, "hse06_gap_between_levels_at_gamma_ev": 3.884, "failures": [], "structure_from_the_learned_potential": {"cubic_cell_side_angstrom": 11.499, "positions_angstrom": {"Bi": [[6.829, 4.621, 1.664], [8.606, 4.724, 9.809], [3.53, 2.587, 1.992], [4.948, 11.09, 11.208], [6.866, 8.017, 4.374], [4.974, 6.968, 7.409], [8.722, 0.586, 11.266], [1.081, 6.002, 8.409], [3.212, 0.064, 7.456], [6.871, 1.102, 4.816], [11.442, 2.335, 8.999], [2.547, 8.104, 1.754]], "O": [[1.386, 10.635, 10.99], [11.056, 8.35, 8.566], [1.19, 0.898, 6.457], [5.111, 4.15, 6.245], [1.783, 4.243, 9.48], [4.195, 6.827, 2.26], [8.942, 8.112, 4.758], [8.606, 10.125, 7.046], [7.943, 6.863, 11.2], [3.77, 9.838, 2.228], [9.448, 1.795, 1.304], [10.982, 6.765, 6.179], [4.325, 3.651, 10.033], [2.53, 4.714, 3.244], [10.861, 6.105, 10.106], [6.435, 6.057, 3.491], [6.882, 9.518, 10.582], [2.309, 9.72, 7.233], [3.187, 0.926, 0.099], [9.346, 4.722, 5.537], [7.648, 3.148, 2.848], [7.415, 8.73, 2.352], [0.143, 8.424, 11.455], [8.046, 1.208, 6.68], [6.955, 3.699, 10.689], [9.204, 4.807, 0.872], [0.601, 10.14, 1.89], [5.82, 1.317, 10.225], [2.907, 2.688, 5.249], [10.055, 0.575, 8.592], [3.235, 7.434, 8.754], [0.392, 4.786, 4.789], [5.428, 7.101, 10.06], [10.365, 3.324, 2.977], [0.582, 1.647, 10.93], [3.591, 8.509, 11.32], [6.256, 8.7, 7.498], [10.939, 9.44, 5.982], [7.483, 11.232, 1.328], [9.522, 10.322, 2.72], [1.602, 7.052, 3.848], [7.167, 10.644, 4.005], [2.383, 0.613, 3.616], [11.293, 4.51, 7.389], [8.873, 1.316, 4.026], [7.723, 4.129, 7.833], [3.95, 7.974, 5.747], [3.152, 5.958, 10.908], [2.03, 9.595, 4.412], [9.8, 3.025, 10.11], [11.341, 0.087, 4.171], [4.976, 4.088, 2.923], [4.64, 10.594, 9.03], [2.701, 5.251, 6.837], [2.175, 0.82, 9.12], [10.198, 10.589, 11.416], [2.482, 3.726, 0.511], [0.192, 5.53, 2.206], [5.335, 2.818, 0.848], [5.64, 11.237, 6.52], [4.922, 0.699, 2.912], [7.083, 6.325, 6.228]], "Si": [[7.898, 10.281, 2.573], [1.851, 0.669, 10.703], [0.144, 10.049, 0.326], [10.835, 5.156, 5.964], [2.941, 4.35, 10.63], [5.584, 2.84, 10.737], [1.151, 5.535, 3.556], [3.799, 7.31, 10.264], [9.052, 2.32, 2.797]], "Te": [[2.056, 8.399, 5.884], [10.251, 7.899, 10.19], [3.47, 3.535, 6.878], [9.662, 0.208, 6.78], [9.641, 8.212, 6.582], [4.331, 5.656, 3.759], [3.908, 10.886, 3.792], [1.127, 1.573, 4.739], [6.428, 10.49, 8.067], [7.464, 4.483, 6.036], [6.506, 7.952, 0.058], [10.857, 4.044, 1.235], [11.136, 9.805, 3.616]]}}, "structure_relaxed_by_dft": {"cubic_cell_side_angstrom": 11.412, "positions_angstrom": {"Bi": [[6.725, 4.654, 1.752], [8.59, 4.488, 9.473], [3.502, 2.558, 1.995], [5.1, 10.986, 11.272], [6.795, 8.032, 4.337], [4.862, 6.989, 7.282], [8.792, 0.541, 11.0], [0.948, 5.999, 8.442], [3.242, 0.099, 7.41], [6.875, 1.156, 4.738], [0.004, 2.175, 8.897], [2.597, 7.999, 1.729]], "O": [[1.615, 10.536, 10.944], [10.592, 7.831, 9.003], [1.111, 1.0, 6.39], [4.946, 4.302, 6.332], [1.808, 4.178, 9.342], [4.251, 6.723, 2.294], [8.867, 8.027, 4.818], [8.423, 10.063, 6.837], [8.042, 6.949, 10.005], [3.76, 9.769, 2.251], [9.305, 1.746, 1.213], [10.828, 6.72, 6.304], [4.274, 3.519, 9.958], [2.441, 4.757, 3.227], [11.084, 5.737, 10.551], [6.396, 5.968, 3.664], [6.711, 9.391, 10.386], [2.306, 9.662, 7.26], [3.278, 1.0, 0.171], [9.147, 4.746, 5.525], [7.579, 3.115, 2.826], [7.366, 8.599, 2.314], [0.526, 8.281, 11.407], [8.064, 1.213, 6.594], [6.864, 3.896, 10.545], [9.07, 4.942, 0.855], [0.668, 10.067, 1.877], [6.015, 1.337, 10.316], [2.857, 2.772, 5.227], [10.093, 0.389, 8.412], [3.064, 7.339, 8.756], [0.274, 4.819, 4.77], [5.368, 6.929, 9.795], [10.285, 3.368, 2.831], [0.581, 1.542, 10.893], [3.8, 8.366, 11.295], [6.136, 8.737, 7.399], [10.82, 9.359, 6.238], [7.335, 11.056, 1.159], [9.45, 10.268, 2.549], [1.52, 7.097, 3.858], [7.107, 10.584, 3.888], [2.403, 0.685, 3.606], [11.055, 4.415, 7.399], [8.878, 1.326, 3.95], [7.466, 3.924, 7.706], [3.824, 8.023, 5.607], [3.2, 5.836, 10.895], [1.892, 9.673, 4.461], [9.578, 2.652, 9.943], [11.268, 0.195, 4.012], [4.926, 4.039, 3.055], [4.655, 10.653, 8.958], [2.491, 5.289, 6.758], [2.228, 0.914, 9.089], [10.275, 10.348, 11.223], [2.364, 3.647, 0.501], [0.135, 5.619, 2.174], [5.334, 2.959, 0.879], [5.601, 11.274, 6.45], [4.897, 0.701, 2.834], [6.958, 6.302, 6.339]], "Si": [[7.811, 10.178, 2.444], [1.954, 0.699, 10.683], [0.327, 9.905, 0.258], [10.646, 5.128, 5.985], [2.901, 4.25, 10.549], [5.612, 2.871, 10.679], [1.058, 5.578, 3.556], [3.76, 7.19, 10.196], [9.011, 2.32, 2.698]], "Te": [[1.945, 8.409, 5.867], [10.251, 7.441, 10.769], [3.307, 3.61, 6.889], [9.637, 0.129, 6.602], [9.443, 8.148, 6.658], [4.236, 5.609, 3.825], [3.892, 10.841, 3.779], [1.114, 1.664, 4.672], [6.41, 10.503, 7.972], [7.261, 4.489, 5.947], [6.674, 7.659, 11.044], [10.756, 4.188, 1.119], [11.06, 9.83, 3.505]]}}, "notes_on_the_results": {"why_null": "Values of youngs_modulus_gpa, bulk_modulus_gpa and shear_modulus_gpa that aren't known to be sound are left out."}, "run_times": ["r²SCAN response to a field in our DFT code, 8 runs (96 to 104 atoms): 31 to 47 s each on one H100.", "r²SCAN+rVV10 relaxation in our DFT code, 4 runs (96 to 104 atoms): 75 to 171 s each on 8 vCPUs (AMD EPYC, Intel Xeon).", "r²SCAN+rVV10 force constants in our DFT code, along moves proposed by the learned potential PET-MAD-S 1.6, 4 runs (96 to 104 atoms): 200 to 498 s each on 8 vCPUs (AMD EPYC, Intel Xeon)."]}